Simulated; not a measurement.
{"material": "amorphous Ge₁₅Se₈₅", "family": "selector and phase-change alloys", "design": {"base": "Se", "second": "Ge", "second_percent": 15, "third": null, "third_percent": 0, "fourth": null, "fourth_percent": 0}, "nominal_atomic_percent": {"Ge": 15.0, "Se": 85.0}, "method": "One cell of this glass, which learned potentials quenched from the melt and DFT then relaxed. One cell's values scatter about the glass's. The melts were cooled under a load, which was chosen to bring six trial glasses near their measured densities. So fast a quench leaves more disorder than a real glass has, and the composition may really crystallise or unmix. VASP then calculated the cells in r²SCAN+rVV10 at one k-point, without spin. A cell counts as relaxed if no force is over 0.15 eV/Å. A learned potential proposes how the ions follow a strain or a field, and directions in which it slides are pinned. That can leave one cell's modulus a fifth too high. The moduli are Voigt's averages, an upper bound. Neighbours are counted within 0.4 Å of the sum of their covalent radii but not across four-membered rings, and their means are over the atoms. The mean bond length averages each kind of bond's median. The formation energy is from the elements' crystals and molecules, whose runs had their own cutoff and k-meshes, with no correction. The electrons' responses are plain r²SCAN's. The spectrum is of independent electrons on a finer mesh, with the empty bands raised by HSE06's shift. Tauc's line is fitted where α is 100,000 to 400,000 per cm. The index is at 1550 nm, from that spectrum alone. The index leaves out the defects' absorption, below the Tauc gap or under 0.25 eV in r²SCAN. A nearly gapless cell's index can be a fifth from the others'.", "check_against_measurements": {"summary": "Against measurements on chalcogenide films and glasses, this method's mean error, and its root-mean-square error in a change, were: density 3% low and 4% (32 cases, and 1 with no value); Young's modulus 14% low and 20% (32 cases); index 7% high and 11% (18 cases); dielectric constant κ 4% high and 24% (8 cases, and 2 with no value); Tauc gap 22% low and 29% (27 cases). Over amorphous materials of all sorts, they were 1% high and 2% for 50 bond lengths, and 1% high and 13% for 53 coordination numbers. Between like materials the Tauc gap did no better than predicting no change. There were too few cases to judge dielectric constant κ. No formation energy or thermal conductivity was compared.", "properties": {"density": {"bar": "met", "least_change_taken_as_resolved": "10%"}, "Young's modulus": {"bar": "missed, with an error in a change of 20%, against a bar of 13% and 44% for predicting no change", "least_change_taken_as_resolved": "22%"}, "refractive index": {"bar": "missed, with an error in a change of 11%, against a bar of 3.5% and 22% for predicting no change", "least_change_taken_as_resolved": "13%"}, "mean bond length": {"bar": "missed, with an error in a change of 2.7% among films, against a bar of 2% and 22% for predicting no change", "least_change_taken_as_resolved": "4%"}, "mean coordination number": {"bar": "missed, with an error in a change of 13% (15% among films), against a bar of 10% and 69% for predicting no change", "least_change_taken_as_resolved": "17%"}}, "failed": {"Tauc gap, between like materials": "an error in a change of 29%, against a bar of 9% and 24% for predicting no change"}}, "atoms_in_the_cell": {"Ge": 15, "Se": 85}, "density_g_per_cm3": 4.145, "youngs_modulus_gpa": 14.973, "mean_coordination": 2.3, "mean_bond_length_angstrom": 2.373, "formation_energy_ev_per_atom": -0.043, "bulk_modulus_gpa": 11.328, "shear_modulus_gpa": 5.85, "failures": [], "structure_from_the_learned_potential": {"cubic_cell_side_angstrom": 14.528, "positions_angstrom": {"Ge": [[7.931, 8.067, 8.659], [3.774, 8.838, 14.095], [1.215, 12.922, 2.989], [1.43, 10.798, 5.086], [1.998, 12.008, 13.901], [0.054, 7.264, 10.427], [2.268, 7.678, 7.701], [8.529, 4.568, 13.773], [0.195, 0.617, 13.598], [1.679, 4.376, 8.905], [5.776, 2.352, 13.347], [10.648, 3.264, 6.803], [7.269, 11.857, 8.631], [10.276, 6.553, 0.686], [1.7, 3.653, 12.487]], "Se": [[12.948, 3.999, 2.024], [8.165, 2.258, 13.51], [3.659, 7.4, 1.448], [1.592, 9.659, 13.61], [8.32, 11.848, 13.429], [5.725, 12.15, 5.633], [1.391, 2.243, 5.922], [11.654, 10.622, 5.501], [11.417, 7.61, 8.929], [6.256, 2.72, 9.845], [11.639, 9.362, 2.421], [0.582, 3.993, 2.956], [7.312, 5.396, 11.94], [0.957, 6.206, 3.687], [7.337, 7.417, 5.265], [10.994, 12.466, 4.225], [14.339, 12.801, 13.469], [7.555, 14.168, 3.781], [4.918, 4.584, 13.65], [3.001, 12.545, 1.474], [5.008, 1.394, 11.308], [1.266, 7.459, 1.773], [6.285, 6.289, 8.491], [0.061, 6.788, 12.79], [2.112, 8.37, 9.958], [8.013, 12.0, 6.402], [9.151, 8.105, 6.595], [10.893, 13.251, 0.368], [3.552, 11.785, 8.851], [11.135, 11.63, 7.57], [9.933, 8.619, 14.073], [3.01, 4.699, 10.828], [1.772, 2.068, 8.255], [5.149, 10.739, 0.089], [12.799, 2.527, 7.538], [10.927, 3.477, 10.368], [9.499, 4.292, 8.63], [6.473, 10.591, 12.64], [6.33, 9.745, 9.192], [12.799, 13.278, 7.426], [3.605, 12.81, 12.344], [14.033, 4.519, 12.769], [14.359, 0.28, 2.548], [9.573, 1.233, 6.027], [4.81, 1.352, 4.182], [9.191, 12.511, 9.895], [2.97, 5.475, 7.259], [2.293, 13.005, 5.119], [11.921, 7.016, 2.371], [11.155, 0.039, 12.914], [4.815, 0.873, 0.384], [5.828, 10.957, 3.659], [8.347, 1.007, 2.082], [1.446, 1.403, 11.764], [12.997, 9.011, 9.915], [8.203, 13.519, 11.772], [3.292, 3.111, 4.935], [8.207, 5.593, 1.367], [6.868, 12.544, 2.189], [4.648, 7.916, 12.059], [3.014, 9.096, 4.587], [11.74, 1.515, 9.392], [8.312, 9.501, 0.947], [7.671, 1.043, 8.984], [9.549, 7.846, 10.379], [1.314, 1.315, 1.045], [0.327, 10.343, 7.129], [10.79, 4.862, 5.078], [6.974, 7.72, 12.543], [2.813, 4.003, 0.024], [12.368, 14.199, 5.255], [10.638, 0.397, 1.981], [0.153, 8.064, 6.665], [10.866, 4.99, 13.55], [9.471, 9.843, 3.084], [14.032, 5.331, 9.109], [3.96, 9.041, 6.726], [7.369, 1.629, 6.708], [11.399, 3.131, 3.531], [12.596, 1.682, 13.687], [5.406, 13.362, 8.767], [2.301, 12.984, 10.387], [5.407, 2.346, 2.188], [14.509, 10.942, 3.216], [6.964, 5.412, 6.418]]}}, "structure_relaxed_by_dft": {"cubic_cell_side_angstrom": 14.621, "positions_angstrom": {"Ge": [[8.031, 8.082, 8.761], [3.74, 8.815, 14.149], [1.194, 12.996, 2.986], [1.437, 10.905, 5.14], [2.048, 12.067, 14.03], [0.07, 7.281, 10.543], [2.258, 7.772, 7.79], [8.599, 4.555, 13.803], [0.248, 0.582, 13.696], [1.693, 4.433, 8.978], [5.819, 2.311, 13.41], [10.665, 3.398, 6.72], [7.386, 11.848, 8.733], [10.346, 6.62, 0.596], [1.731, 3.633, 12.543]], "Se": [[12.998, 4.056, 1.973], [8.221, 2.244, 13.529], [3.591, 7.405, 1.431], [1.598, 9.723, 13.628], [8.262, 11.909, 13.54], [5.945, 12.186, 5.625], [1.415, 2.383, 5.955], [11.782, 10.646, 5.568], [11.533, 7.734, 8.938], [6.379, 2.685, 9.947], [11.691, 9.403, 2.407], [0.506, 4.051, 2.986], [7.338, 5.398, 11.996], [0.886, 6.283, 3.678], [7.303, 7.501, 5.413], [11.051, 12.508, 4.357], [14.471, 12.86, 13.624], [7.491, 14.285, 3.771], [4.964, 4.546, 13.734], [3.021, 12.564, 1.527], [5.038, 1.383, 11.353], [1.193, 7.501, 1.744], [6.342, 6.347, 8.639], [0.108, 6.766, 12.907], [2.114, 8.43, 10.073], [8.184, 12.085, 6.515], [9.183, 8.179, 6.669], [10.865, 13.344, 0.327], [3.692, 11.752, 9.094], [11.274, 11.664, 7.657], [9.939, 8.757, 14.194], [3.046, 4.713, 10.9], [1.776, 2.135, 8.266], [5.186, 10.608, 0.166], [12.819, 2.677, 7.483], [10.935, 3.737, 10.288], [9.466, 4.431, 8.512], [6.443, 10.571, 12.757], [6.418, 9.752, 9.314], [12.786, 13.421, 7.51], [3.661, 13.009, 12.572], [14.147, 4.5, 12.811], [14.437, 0.259, 2.534], [9.616, 1.336, 6.006], [4.945, 1.528, 4.191], [9.26, 12.579, 10.057], [2.971, 5.565, 7.333], [2.303, 13.119, 5.104], [11.986, 7.048, 2.299], [11.234, 0.039, 12.978], [4.871, 0.854, 0.385], [6.053, 10.968, 3.663], [8.367, 1.039, 2.088], [1.466, 1.376, 11.828], [13.094, 9.029, 10.092], [8.115, 13.541, 11.871], [3.43, 3.208, 5.073], [8.262, 5.656, 1.267], [7.09, 12.576, 2.165], [4.682, 7.926, 12.099], [3.025, 9.188, 4.656], [11.754, 1.76, 9.39], [8.307, 9.387, 1.081], [7.776, 1.035, 9.001], [9.688, 7.801, 10.449], [1.322, 1.323, 1.07], [0.347, 10.488, 7.204], [10.752, 4.989, 4.961], [6.997, 7.726, 12.628], [2.835, 3.968, 14.614], [12.519, 14.15, 5.22], [10.629, 0.351, 1.97], [0.145, 8.2, 6.771], [10.933, 5.004, 13.579], [9.563, 9.808, 3.178], [14.128, 5.394, 9.19], [3.973, 9.116, 6.791], [7.416, 1.621, 6.718], [11.329, 3.268, 3.404], [12.718, 1.623, 13.79], [5.508, 13.328, 8.842], [2.456, 13.073, 10.548], [5.37, 2.477, 2.114], [14.564, 11.016, 3.286], [6.944, 5.485, 6.524]]}}, "run_times": ["melt and quench on a learned NEP in LAMMPS, and an anneal on PET-MAD-S 1.6, 6 runs (100 atoms): 834 to 2,710 s each on 4 vCPUs (AMD EPYC, Intel Xeon).", "r²SCAN+rVV10 relaxation in VASP, 6 runs (100 atoms): 252 to 1,054 s each on 16 vCPUs (AMD EPYC, Intel Xeon).", "r²SCAN response to a field in VASP, 4 runs (100 atoms): 1,170 to 2,705 s each on 16 vCPUs (AMD EPYC, Intel Xeon).", "r²SCAN+rVV10 force constants in VASP, 4 runs (100 atoms): 428 to 719 s each on 16 vCPUs (AMD EPYC, Intel Xeon).", "r²SCAN+rVV10 elastic constants in VASP, 6 runs (100 atoms): 674 to 1,394 s each on 16 vCPUs (AMD EPYC, Intel Xeon).", "HSE06 levels in VASP, 4 runs (100 atoms): 200 to 323 s each on 16 vCPUs (AMD EPYC).", "r²SCAN optical spectrum in VASP, 4 runs (100 atoms): 406 to 716 s each on 16 vCPUs (AMD EPYC, Intel Xeon)."]}